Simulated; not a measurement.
{"material": "amorphous SiO₂/largely crystalline HfO₂ with an oxide layer of 50% Cs and 50% Gd", "family": "dipole layers between amorphous silica and largely crystalline hafnia", "design": {"dopant": "Gd", "codopant": "Cs", "share": 50}, "added_cations_1e14_per_cm2": {"Cs": 3.63, "Gd": 3.63}, "method": "Learned potentials made this structure. NEP89 quenched the two films, and PET-MAD relaxed them, and then, with every mass set to 25 u, melted the middle of the stack at 5000 K, held it at 3200 K for 4.5 ps, cooled it to 1400 K in 9 ps and then to 100 K, and relaxed it. r²SCAN in VASP at 420 eV (PAW, Γ point, dipole correction) then relaxed it for up to 12 steps, towards 0.12 eV/Å. Atoms tagged 0 stayed where the potentials put them, and those tagged 2 moved as one body. A threshold shift is the vacuum step of a blank, which is the same stack with a layer of HfO₂, less this stack's. The learned potential is poor for open 4f shells, so it melted Y in place of Gd, and only the DFT relaxation tells the two apart. There Gd is trivalent, with its 4f electrons held in the core, so their levels are left out of the gap. Our DFT code has no PAW file of Eu, Gd or Yb with 4f in the core, so VASP calculated these cells. The undoped ones are our DFT code's.", "check_against_measurements": "This method missed its check: for six elements, differences between mean shifts were 0.32 V off, where 0.25 was allowed and predicting no change gives 0.44. That supports a large change's direction, and not its size. The other quantities are unchecked. No measured shift was compared for Cs. Measured with Gd alone, in other stacks: about −0.35 V from a cap of unknown dose, though +0.11 V without the gate's silicon overlayer (Caraveo-Frescas et al., Applied Physics Letters, 2012).", "limits": "There is no silicon channel, gate metal or fixed charge, and the layer was put at the interface by hand. The potentials have no explicit long-range electrostatics. PET-MAD's energies favour large dipoles more than r²SCAN's do, so it probably exaggerates differences between layers. The slab's free faces can set its gap. The melt's height is fixed by an assumed volume for each oxide, which the added thickness mostly repeats.", "note": "This is one small glass. Its step scatters from glass to glass by 0.6 to 1.2 V, depending on the layer, so only the mean of many is a prediction. A state's shares are of its weight inside VASP's PAW spheres, and another division would give other shares.", "zero_of_the_shifts": "The blank only adds HfO₂ to HfO₂, which should shift nothing, yet its vacuum step lies 0.26 ± 0.05 V from that of the stack with no layer, for an unknown cause. So the zero of these shifts is unsure by about that much, and those from the blank were mostly more negative than the measured ones.", "threshold_shift_of_all_cells_V": {"mean": -1.103, "standard_error": 0.09, "cells": 126, "mean_from_the_stack_with_no_layer": -0.842}, "r2SCAN": {"vacuum_step_hafnia_less_silica_eV": -1.064, "slab_gap_eV": 3.893, "highest_filled_state_shares": {"O": 0.97, "Si": 0.02, "Hf": 0.0, "Gd": 0.0, "Cs": 0.02}, "lowest_empty_state_shares": {"O": 0.14, "Si": 0.0, "Hf": 0.86, "Gd": 0.0, "Cs": 0.0}, "threshold_shift_V": -0.48, "largest_force_left_eV_per_angstrom": 0.599, "dopants": {"Cs": {"effective_coordination_number": 4.77, "oxygen_bond_angstrom": 3.106, "share_of_its_oxygens_on_Si": 0.53, "share_of_its_oxygens_on_Hf": 0.47}, "Gd": {"effective_coordination_number": 5.85, "oxygen_bond_angstrom": 2.305, "share_of_its_oxygens_on_Si": 0.21, "share_of_its_oxygens_on_Hf": 0.79}}, "Si_O_Si_bridges": 45, "oxygens_on_one_Si": 6, "O_O_bonds": 0}, "structure_from_the_learned_potentials": {"cell_angstrom": [10.5, 10.5, 30.0], "elements": "O Si Si Si O O O Si O O O O O O O Si O O Si Si O O Si O O Si O O Si O Si O Si O Si O O O Si O O O O O Si Si O O O Si O O O O Si O O Si O O O O O Si O Si O Si Si Si O O O O O Hf O Hf O O Hf Hf Hf Hf Hf O O O Hf O O O O Hf O Hf O O O O O O O O O O O O O Hf O Hf Hf O Hf Hf O O O O Hf Hf O O O Hf O O Hf O Hf Hf Hf O O O Hf O O O O Hf O O Gd Gd O O O Cs O Gd O Cs O O O Gd Cs Cs", "tags": "1110101001101010110001001000111010000111111011110110101010000101001110101111211111112121212222212212122212221221222111112111222111222211221221211111111111111111", "positions_angstrom": [[2.559, 6.262, 14.993], [6.153, 9.604, 10.315], [2.566, 6.528, 13.475], [6.634, 8.382, 7.476], [4.235, 10.379, 12.77], [3.826, 2.789, 8.791], [7.398, 10.44, 10.877], [9.465, 2.589, 8.244], [0.504, 2.255, 7.78], [5.686, 8.432, 11.377], [0.421, 7.756, 10.699], [0.215, 10.23, 7.738], [4.2, 6.898, 12.985], [9.564, 5.928, 6.056], [4.79, 10.451, 10.127], [0.152, 10.073, 6.102], [0.655, 3.099, 11.636], [7.512, 4.239, 11.352], [8.408, 1.641, 5.807], [4.251, 2.934, 7.251], [5.741, 6.997, 7.478], [3.229, 7.298, 10.669], [5.97, 5.375, 7.399], [7.142, 5.053, 6.335], [5.707, 6.032, 10.857], [5.689, 0.572, 6.069], [8.088, 7.968, 6.933], [10.138, 7.206, 8.367], [10.416, 1.878, 10.846], [1.746, 5.342, 12.617], [7.067, 5.34, 10.26], [8.391, 1.663, 7.442], [3.864, 2.93, 10.406], [6.766, 9.087, 8.918], [2.854, 0.858, 6.115], [1.548, 0.157, 5.443], [4.211, 0.313, 5.399], [0.948, 1.009, 9.944], [10.065, 6.607, 9.852], [6.059, 3.941, 13.655], [5.291, 3.058, 11.131], [8.11, 9.816, 13.251], [2.876, 4.2, 10.645], [4.683, 4.481, 6.952], [8.172, 10.018, 14.908], [1.918, 8.159, 11.26], [9.441, 0.461, 15.197], [9.29, 2.442, 9.832], [3.076, 2.492, 6.19], [6.465, 3.307, 12.285], [0.41, 5.263, 10.237], [6.43, 4.784, 8.835], [8.44, 6.328, 10.161], [9.149, 4.119, 7.847], [4.691, 7.134, 11.421], [2.651, 0.53, 7.725], [1.814, 7.873, 12.864], [9.586, 7.378, 6.834], [9.504, 0.503, 5.408], [8.792, 3.213, 5.408], [6.974, 1.133, 5.218], [3.146, 1.668, 11.131], [6.045, 9.573, 6.563], [3.664, 0.142, 11.317], [5.433, 1.809, 7.106], [8.686, 4.574, 6.354], [9.679, 0.933, 11.923], [8.098, 0.555, 12.184], [1.43, 4.501, 11.268], [1.196, 0.878, 8.359], [7.314, 1.901, 12.585], [10.424, 8.464, 5.936], [8.408, 2.75, 21.117], [8.445, 0.537, 17.691], [1.362, 2.756, 21.018], [8.366, 6.677, 19.43], [10.132, 1.323, 22.966], [3.082, 4.215, 20.549], [4.941, 7.938, 21.094], [6.78, 8.148, 19.018], [3.291, 9.282, 20.738], [10.194, 4.174, 20.591], [9.958, 9.273, 20.671], [6.612, 9.328, 20.712], [6.632, 5.102, 24.355], [4.843, 2.732, 21.126], [4.883, 9.054, 24.719], [4.909, 10.48, 21.009], [4.883, 7.686, 23.249], [2.948, 5.683, 18.829], [3.128, 3.851, 22.769], [6.632, 6.569, 22.96], [10.135, 3.851, 22.772], [10.131, 5.1, 24.358], [3.13, 1.322, 22.964], [8.371, 1.424, 19.479], [4.879, 3.804, 24.72], [1.384, 9.05, 24.721], [6.552, 0.289, 19.302], [10.131, 6.57, 22.965], [3.34, 8.319, 19.018], [1.384, 3.803, 24.732], [1.381, 0.993, 24.782], [8.382, 0.997, 24.78], [1.525, 0.595, 17.356], [8.378, 6.248, 24.779], [6.639, 3.849, 22.772], [4.883, 0.995, 24.774], [10.433, 0.351, 19.584], [4.882, 2.436, 23.248], [6.639, 9.099, 22.766], [1.387, 1.716, 19.058], [1.381, 7.685, 23.246], [1.381, 6.247, 24.779], [8.382, 7.687, 23.247], [1.395, 6.926, 19.066], [6.604, 2.704, 19.121], [1.343, 8.213, 20.863], [3.178, 2.876, 18.977], [1.381, 5.342, 20.799], [10.132, 10.347, 24.352], [3.066, 9.487, 17.173], [2.995, 9.721, 15.252], [4.488, 0.392, 17.744], [3.134, 6.571, 22.964], [6.634, 10.35, 24.351], [10.134, 9.099, 22.765], [8.336, 10.473, 20.96], [6.631, 4.108, 20.565], [8.345, 7.902, 21.133], [1.381, 2.438, 23.255], [8.384, 2.44, 23.253], [3.131, 10.346, 24.351], [8.387, 3.805, 24.73], [10.082, 2.858, 19.004], [10.158, 5.76, 18.967], [3.131, 5.099, 24.356], [6.636, 1.321, 22.961], [8.414, 8.708, 15.866], [4.884, 6.247, 24.782], [8.385, 9.053, 24.722], [4.787, 1.421, 19.514], [3.131, 9.098, 22.764], [2.736, 0.474, 19.908], [6.498, 9.719, 17.358], [4.76, 9.088, 14.426], [4.841, 8.392, 16.647], [6.816, 5.492, 18.87], [4.875, 5.192, 20.644], [4.2, 4.31, 16.084], [8.41, 5.244, 20.857], [10.147, 9.778, 17.154], [9.651, 8.31, 18.949], [7.933, 2.969, 15.936], [6.582, 10.391, 15.21], [1.36, 8.223, 17.477], [2.354, 9.684, 11.022], [4.936, 6.747, 19.094], [9.176, 6.832, 13.482], [1.544, 1.318, 14.145]]}, "structure_after_r2SCAN": {"cell_angstrom": [10.5, 10.5, 30.0], "elements": "O Si Si Si O O O Si O O O O O O O Si O O Si Si O O Si O O Si O O Si O Si O Si O Si O O O Si O O O O O Si Si O O O Si O O O O Si O O Si O O O O O Si O Si O Si Si Si O O O O O Hf O Hf O O Hf Hf Hf Hf Hf O O O Hf O O O O Hf O Hf O O O O O O O O O O O O O Hf O Hf Hf O Hf Hf O O O O Hf Hf O O O Hf O O Hf O Hf Hf Hf O O O Hf O O O O Hf O O Gd Gd O O O Cs O Gd O Cs O O O Gd Cs Cs", "tags": "1110101001101010110001001000111010000111111011110110101010000101001110101111211111112121212222212212122212221221222111112111222111222211221221211111111111111111", "positions_angstrom": [[2.735, 6.745, 14.897], [6.179, 9.642, 10.315], [2.67, 6.58, 13.331], [6.634, 8.382, 7.476], [3.932, 10.224, 12.777], [3.826, 2.789, 8.791], [7.467, 10.398, 10.9], [9.465, 2.589, 8.244], [0.504, 2.255, 7.78], [5.629, 8.461, 11.296], [0.436, 7.787, 10.66], [0.215, 10.23, 7.738], [4.239, 6.753, 12.827], [9.564, 5.928, 6.056], [4.874, 10.594, 10.202], [0.152, 10.073, 6.102], [0.623, 3.131, 11.628], [7.491, 4.237, 11.358], [8.408, 1.641, 5.807], [4.251, 2.934, 7.251], [5.741, 6.997, 7.478], [3.251, 7.259, 10.532], [5.97, 5.375, 7.399], [7.142, 5.053, 6.335], [5.748, 6.051, 10.782], [5.689, 0.572, 6.069], [8.088, 7.968, 6.933], [10.138, 7.206, 8.367], [10.377, 1.887, 10.861], [1.758, 5.336, 12.693], [7.099, 5.336, 10.25], [8.391, 1.663, 7.442], [3.83, 2.937, 10.402], [6.766, 9.087, 8.918], [2.854, 0.858, 6.115], [1.548, 0.157, 5.443], [4.211, 0.313, 5.399], [0.902, 1.026, 9.945], [10.056, 6.629, 9.863], [5.915, 3.958, 13.615], [5.265, 3.083, 11.088], [7.924, 9.935, 13.384], [2.857, 4.22, 10.658], [4.683, 4.481, 6.952], [7.635, 10.332, 14.968], [1.972, 8.179, 11.071], [8.797, 0.947, 15.238], [9.267, 2.451, 9.831], [3.076, 2.492, 6.19], [6.403, 3.336, 12.257], [0.437, 5.31, 10.259], [6.43, 4.784, 8.835], [8.455, 6.315, 10.138], [9.149, 4.119, 7.847], [4.716, 7.129, 11.304], [2.651, 0.53, 7.725], [1.972, 7.949, 12.702], [9.586, 7.378, 6.834], [9.504, 0.503, 5.408], [8.792, 3.213, 5.408], [6.974, 1.133, 5.218], [3.107, 1.691, 11.147], [6.045, 9.573, 6.563], [3.615, 0.153, 11.278], [5.433, 1.809, 7.106], [8.686, 4.574, 6.354], [9.632, 0.985, 11.984], [8.041, 0.588, 12.234], [1.418, 4.527, 11.289], [1.196, 0.878, 8.359], [7.228, 1.932, 12.559], [10.424, 8.464, 5.936], [7.681, 3.617, 21.131], [7.697, 1.433, 17.714], [0.637, 3.612, 21.034], [7.654, 7.517, 19.492], [9.401, 2.211, 22.988], [2.357, 5.088, 20.564], [4.215, 8.817, 21.1], [6.124, 9.023, 19.068], [2.57, 10.131, 20.801], [9.456, 5.019, 20.62], [9.238, 10.133, 20.74], [5.894, 10.193, 20.748], [5.901, 5.99, 24.377], [4.111, 3.59, 21.149], [4.152, 9.942, 24.741], [4.182, 11.331, 21.045], [4.152, 8.574, 23.271], [2.17, 6.509, 18.898], [2.396, 4.739, 22.791], [5.9, 7.458, 22.982], [9.404, 4.739, 22.794], [9.4, 5.988, 24.38], [2.398, 2.21, 22.986], [7.612, 2.3, 19.504], [4.148, 4.692, 24.742], [0.653, 9.938, 24.743], [5.815, 1.164, 19.361], [9.4, 7.458, 22.986], [2.49, 9.148, 19.101], [0.653, 4.692, 24.754], [0.65, 1.881, 24.803], [7.65, 1.885, 24.802], [0.892, 1.387, 17.419], [7.647, 7.136, 24.8], [5.908, 4.737, 22.794], [4.152, 1.883, 24.795], [9.743, 1.156, 19.587], [4.151, 3.324, 23.27], [5.908, 9.987, 22.788], [0.685, 2.553, 19.131], [0.65, 8.573, 23.268], [0.649, 7.135, 24.801], [7.651, 8.575, 23.269], [0.635, 7.758, 19.179], [5.858, 3.57, 19.157], [0.62, 9.071, 20.972], [2.456, 3.703, 19.016], [0.637, 6.201, 20.856], [9.401, 11.235, 24.374], [2.337, 10.249, 17.28], [2.282, 10.148, 15.328], [3.779, 1.198, 17.758], [2.402, 7.459, 22.986], [5.903, 11.238, 24.373], [9.403, 9.988, 22.787], [7.624, 11.333, 20.95], [5.893, 4.987, 20.59], [7.626, 8.778, 21.176], [0.65, 3.326, 23.277], [7.653, 3.328, 23.275], [2.4, 11.235, 24.373], [7.656, 4.693, 24.752], [9.376, 3.679, 19.046], [9.423, 6.55, 19.027], [2.4, 5.987, 24.378], [5.904, 2.209, 22.983], [7.939, 9.235, 16.16], [4.152, 7.135, 24.804], [7.654, 9.942, 24.744], [4.051, 2.258, 19.58], [2.4, 9.987, 22.786], [2.025, 1.324, 19.971], [5.784, 10.55, 17.388], [4.004, 9.135, 14.639], [4.108, 9.037, 16.951], [6.118, 6.347, 18.927], [4.142, 6.045, 20.629], [4.103, 4.382, 16.134], [7.683, 6.108, 20.916], [9.45, 10.602, 17.326], [9.054, 9.068, 19.076], [7.915, 3.64, 15.692], [6.013, 10.573, 15.124], [0.648, 8.937, 17.456], [2.396, 9.678, 10.714], [4.192, 7.623, 19.003], [10.203, 7.828, 14.767], [1.064, 1.948, 14.33]]}, "run_times": ["melt and quench of 2 cells with the learned potential PET-MAD, 64 runs (160 atoms): 2,176 to 5,678 s each on 4 vCPUs (AMD EPYC, Intel Xeon).", "r²SCAN relaxation in VASP, 126 runs (160 atoms): 1,190 to 7,216 s each on 16 vCPUs (AMD EPYC, Intel Xeon).", "HSE06 single point in VASP, 4 runs (160 atoms): 1,273 to 1,780 s each on 16 vCPUs (AMD EPYC, Intel Xeon)."]}